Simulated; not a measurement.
{"formula": "CaSe", "space_group": "Fm-3m", "property": "the band gap in the modified Becke–Johnson potential, a semilocal stand-in for a hybrid", "method": {"name": "the mBJ potential, starting from the crystal as relaxed in r²SCAN+rVV10", "program": "VASP 6.6.1", "run_in": "mBJ", "in_general": "Tran and Blaha's potential (2009) is made for gaps. It is self-consistent on the ground state's structure and magnetic order, without spin–orbit coupling. In our tests against measured gaps, it erred by 0.2 eV without bias for 29 common s–p semiconductors, where r²SCAN was 0.55 too low. mBJ averaged 0.7 too low for wide-gap insulators, 0.4 for empty d shells and 1.3 for copper(I). Open d shells can be far off. VASP gives the potential and its levels, and our own scripts find the band edges.", "caveats": ["The authors of mBJ fitted its two parameters to the measured band gaps of 23 solids, and this crystal may have been among them."]}, "structure": {"cell": {"a": 5.909}, "sites": [["Ca", "4a", 0, 0, 0], ["Se", "4b", 0.5, 0.5, 0.5]], "relaxed_in": "r²SCAN+rVV10", "starting_structure": "a measured one from the Crystallography Open Database"}, "values": {"band_gap_in_mBJ_in_eV": 2.83, "excess_of_the_least_direct_gap_over_the_band_gap_in_mBJ_in_eV": 0.85}, "notes_on_the_results": {"notes": ["Band gap in mBJ, by VASP, on the structure that r²SCAN+rVV10 gave: 2.83 eV, indirect, from Γ to X. The least direct gap is 3.68 eV, at X.", "The potential's strength c, which follows from the cell's mean of |∇ρ|/ρ, is 1.25. Becke and Johnson's own potential has c = 1.", "Band gap in r²SCAN+rVV10 itself, by our DFT code in the ground state: 2.45 eV, indirect, from Γ to X."]}, "run_times": {"this_calculation": ["VASP, mBJ ground state and band-edge search (2 atoms, 6×6×6 k-mesh): 40 s on 16 vCPUs (AMD EPYC)."]}}